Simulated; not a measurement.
{"formula": "ErPt3", "space_group": "Pm-3m", "property": "shifts of the vibrations at Γ with pressure", "method": {"name": "harmonic modes at Γ, from force constants by perturbation theory in r²SCAN, in cells with 2% less and more volume, with the shape and atoms relaxed", "program": "Our DFT code, with our own scripts for the modes and their slopes", "known_error": "In our only test on a metal, Sb, the slope was nearly twice the measured one, while in 14 insulators without moments, half of 62 measured slopes, all under 10 cm⁻¹ per GPa, were met within 0.4."}, "notes": ["A Grüneisen parameter is −d ln ν/d ln V, and a slope is that times the frequency over the bulk modulus, both at zero pressure and 0 K.", "In our tests, two codes' Grüneisen parameters differed by up to 0.15 for lines above 170 cm⁻¹, and mostly by up to 0.4 for those from 90 to 150, and none under 90 was compared. For a line near 90 cm⁻¹ that pressure softens fast, they were −5.9 and −4.4.", "In our tests on 20 non-magnetic metals in r²SCAN, 1.5 times the k-points along each axis changed the highest line's Grüneisen parameter by 3% or less in 18, and by 10 and 14% in the other two.", "The k-points can move a metal's low modes far: in our tests a denser mesh raised one by half in one metal, and made a large imaginary one real in another.", "Our tests of these vibrations against measurement had no crystal with a partly filled 4f shell in the core.", "The values leave out spin–orbit coupling.", "The remaining notes are on the crystal's structure and ground state.", "Er is calculated as trivalent, with its 4f electrons held in the core, so their moment and levels are left out. Its PAW file is pslibrary's, regenerated with an added f projector that was set by agreement with VASP.", "The ground state's values with spin–orbit coupling are our DFT code's without it, plus the changes that VASP finds in r²SCAN, since our DFT code can't add it with our PAW files that hold 4f electrons in the core."], "caution": "Some of these results are doubtful; see the notes after them.", "structure": {"cell": {"a": 4.066}, "sites": [["Er", "1a", 0, 0, 0], ["Pt", "3c", 0, 0.5, 0.5]], "relaxed_in": "r²SCAN", "starting_structure": "a measured one from the Crystallography Open Database"}, "values": {"highest_mode_slope_cm-1_per_GPa": 2.1, "highest_mode_gruneisen_parameter": 2.5, "least_gruneisen_parameter_of_modes_from_50_cm-1": 2.5, "modes": [{"frequency_cm-1": 118, "symmetry": "T1u", "allowed_in": "infrared", "gruneisen_parameter": 2.6, "slope_cm-1_per_GPa": 1.6, "kinetic_energy_and_motion": "Pt 59%, Er 41%"}, {"frequency_cm-1": 118, "symmetry": "T2u", "allowed_in": "neither Raman nor infrared", "gruneisen_parameter": 2.5, "slope_cm-1_per_GPa": 1.5, "kinetic_energy_and_motion": "Pt 100%"}, {"frequency_cm-1": 165, "symmetry": "T1u", "allowed_in": "infrared", "gruneisen_parameter": 2.5, "slope_cm-1_per_GPa": 2.1, "kinetic_energy_and_motion": "Pt 64%, Er 36%"}], "bulk_modulus_GPa": 197}, "ground_state": {"method": "r²SCAN", "program": "our DFT code", "energy_above_hull_meV_per_atom": 0, "magnetic_order_without_4f_moments": "none"}, "notes_on_the_results": {"notes": ["If it's really a metal, free electrons largely hide the infrared lines.", "A separate calculation of its harmonic spectrum, by frozen waves, found no imaginary mode at its own wavevectors."]}, "run_times": {"this_property": ["Our DFT code, r²SCAN relaxation in a fixed cell, 3 runs (4 atoms, 3,456 k-points, 1 step): 6 to 7 s each on 4 vCPUs (AMD EPYC), summing to 20 s.", "Our DFT code, r²SCAN DFPT Γ-point phonons with their ground state, 3 runs (4 atoms, 3,456 k-points): 1.8 to 3.8 min each on 16 vCPUs, summing to 8.7 min.", "Together these used 2.4 vCPU-hours."]}}